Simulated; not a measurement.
{"formula": "Rb2Mg2InBr7", "space_group": "I4/mmm", "property": "refractive index and optical absorption", "method": {"name": "r²SCAN+rVV10 by independent particles, moved to HSE06's gap, without excitons, local fields, phonons or spin–orbit coupling", "program": "dft", "known_error": "In our tests on 54 crystals with direct gaps over 1.2 eV, it missed the refractive index measured below the gap by 3% on average, while Abbe numbers were about a quarter too high, and absorption near the edge was often only half the measured."}, "notes": ["The onsets rest on HSE06's gap, which is too narrow in such halides, and leave out excitons, which lower a real edge and so take back part of that error. In our tests on five, that gap lay from 1.5 eV under the measured edge of absorption to 0.3 above it.", "Coordinates of k are in the reciprocal axes of the conventional cell.", "The remaining notes are on the crystal's structure and ground state.", "The gap of a halide in r²SCAN+rVV10 is typically 25 to 35% too narrow, by our tests."], "values": {"refractive_index_at_long_wavelengths": 1.85, "electronic_permittivity": 3.44, "refractive_index_at_589_nm": 1.9, "refractive_index_at_589_nm_by_polarisation": {"across c": 1.91, "along c": 1.9}, "birefringence_at_long_wavelengths": 0.003, "birefringence_at_589_nm": 0.005, "abbe_number": 24, "onset_of_direct_absorption_at_1_per_μm_eV": 4.83, "onset_above_band_gap_eV": 0.47, "onset_of_direct_absorption_at_10_per_μm_eV": 4.94, "direct_absorption_at_589_nm_per_μm": 0, "efficiency_of_an_ideal_solar_cell_0.5_μm_thick_by_direct_absorption_percent": 0.0}, "structure": {"cell": {"a": 5.259, "c": 27.213}, "sites": [["Rb", "4e", 0, 0, 0.1806], ["Mg", "4e", 0, 0, 0.4012], ["In", "2a", 0, 0, 0], ["Br", "2b", 0, 0, 0.5], ["Br", "4e", 0, 0, 0.305], ["Br", "8g", 0, 0.5, 0.0935]], "relaxed_in": "r²SCAN+rVV10", "starting_structure": "a calculated one from the Alexandria database"}, "ground_state": {"method": "r²SCAN+rVV10", "program": "dft", "energy_above_hull_meV_per_atom": 39, "magnetic_order": "none"}, "notes_on_the_results": {"notes": ["Every transition is moved up by 0.46 eV, which makes the least direct gap 4.83 eV, as in HSE06. The band gap in HSE06 is 4.37 eV, and without phonons nothing is absorbed between the two.", "The transition across r²SCAN+rVV10's least direct gap, at the zone-boundary point k = (0.5, 0, 0.5), is allowed: its Kane energy 2|p|²/m is 2.40 eV, as a mean over polarisations (3.6 across c and 0.00 along c).", "The polarisations' onsets lie close together: their spread, from where one reaches 1 per μm to where all do, is 0.03 eV.", "Up to 12 eV, the mean ε₂, smoothed by 0.1 eV, has peaks of 4.5 at 5.6 eV and 5.2 at 9.0 eV."]}, "run_times": {"this_property": ["HSE06 single point with band energies (12 atoms, 25 k-points, bands at 6 k-points): 16 s on 16 vCPUs (Intel Xeon).", "r²SCAN+rVV10 single point with independent-particle optics (12 atoms, 49 k-points, 116 bands, k·p interpolation between the k-points): 89 s on 4 vCPUs (Intel Xeon).", "r²SCAN+rVV10 single point with independent-particle optics (12 atoms, 49 k-points, 1 k-point for the optics, 32 empty bands): 49 s on 4 vCPUs (Intel Xeon).", "Together these used 13 vCPU-minutes."]}}